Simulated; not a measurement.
{"formula": "CaLaIrCu", "space_group": "Amm2", "property": "orbital make-up of the electronic states", "method": {"name": "r²SCAN, with Löwdin's projections of the states", "program": "our DFT code", "known_error": "In our tests on 61 crystals, our DFT code and VASP agreed within 0.05 eV on a centre and 1 point on a share nine times in ten, but another choice of orbitals often changes a share by 10 to 60% of itself, and typically moves a centre by 0.1 eV, or by 0.3 for an early metal's d and 0.7 for a metal's p."}, "notes": ["Our DFT code projects the states on free atoms' orbitals, made orthogonal by Löwdin's method, and our own script averages over energy, so counts and shares are approximate.", "A shell's centre is the mean energy of the middle 80% of its filled states, over all its element's atoms, and its marks are the means around their 10% and 90% points. Its count includes its share of the bonds, so a formally empty shell has one too.", "Energies are from the Fermi level, and states are counted down to −12 eV, or −17 for La 5d. A shell may have gaps between its marks, so its centre is a mean and needn't be a level. Weight in a distant band can pull a mark far out, and the centre too.", "Densities of states are of both spins, and are converged to about 5%, except beside narrow peaks and in dips. Those at the Fermi level are averaged over about 0.1 eV, so beside a steep edge they take in its tail.", "The rest of the states lies in shells that aren't named, such as most elements' outer s, or in no orbital, as between the atoms. Most metals' empty p shells aren't projected on, so their neighbours' counts and shares take in part of that weight.", "The empty d shell of Ca is projected on for the shares, and not for the counts.", "The d shells of Ca and La are wide enough to take in part of the neighbours' states, so their weight in the filled states and at the Fermi level can be too high.", "The f shell of La is empty in the free atom, so its count is mixed in from other states, and its weight in the filled states and at the Fermi level depends much on the projection.", "These states are calculated without spin–orbit coupling, which would split Ir 5d."], "values": {"filled_shells": {"La 5d": {"electrons_per_atom": 2.3, "centre_eV": -2.46, "lower_mark_eV": -4.3, "upper_mark_eV": -0.6}, "La 4f": {"electrons_per_atom": 0.2, "centre_eV": -1.82, "lower_mark_eV": -3.6, "upper_mark_eV": -0.4}, "Ir 5d": {"electrons_per_atom": 8.3, "centre_eV": -2.3, "lower_mark_eV": -3.7, "upper_mark_eV": -1.3}, "Cu 3d": {"electrons_per_atom": 9.8, "centre_eV": -3.13, "lower_mark_eV": -3.7, "upper_mark_eV": -1.9}}, "states_at_the_fermi_level_per_eV_per_atom": 0.52, "mean_states_per_eV_per_atom_in_ranges_from_the_fermi_level": {"−1.5 to 0 eV": 0.57, "−0.3 to 0 eV": 0.46, "0 to 0.3 eV": 0.64, "0 to 1.5 eV": 0.79}, "shares_at_the_fermi_level_percent": {"La 5d": 30, "Ca 3d": 17, "Ir 5d": 13, "La 4f": 4, "Cu 3d": 3, "the rest": 34}, "states_at_the_fermi_level_per_eV_per_atom_of_its_element": {"Ca 3d": 0.35, "La 5d": 0.63, "La 4f": 0.08, "Ir 5d": 0.27, "Cu 3d": 0.053}}, "structure": {"cell": {"a": 4.123, "b": 4.085, "c": 11.168}, "sites": [["Ca", "2a", 0, 0, 0], ["La", "2b", 0.5, 0, 0.2795], ["Ir", "2a", 0, 0, 0.7135], ["Cu", "2b", 0.5, 0, 0.574]], "relaxed_in": "r²SCAN", "starting_structure": "a calculated one from the Open Quantum Materials Database"}, "ground_state": {"method": "r²SCAN", "program": "our DFT code", "energy_above_hull_meV_per_atom": 4, "magnetic_order": "none"}, "notes_on_the_results": {"notes": ["Within 1.5 eV of the Fermi level the density of states, per eV and atom and averaged over about 0.1 eV, is highest (1.29) at −1.30 eV. Within 1.5 eV of the Fermi level it is lowest (0.18) at −0.70 eV."]}, "run_times": {"this_property": ["Our DFT code, r²SCAN single point with density of states, 2 runs (4 atoms, 9×9×9 k-mesh, 4,624-point k-mesh for the density of states): 30 s each on 16 vCPUs (AMD EPYC).", "Of these, the runs added for the analysis of the shells (methods run: r²SCAN) used 8.0 vCPU-minutes.", "Of these, the runs added for the analysis of the Fermi level (methods run: r²SCAN) used 8.0 vCPU-minutes.", "A calculation may also rest on runs that weren't added for it."]}}